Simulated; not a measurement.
{"formula": "SrYGa3", "space_group": "Cmcm", "property": "orbital make-up of the electronic states", "method": {"name": "r²SCAN, with Löwdin's projections of the states", "program": "our DFT code", "known_error": "In our tests on 61 crystals, our DFT code and VASP agreed within 0.05 eV on a centre and 1 point on a share nine times in ten, but another choice of orbitals often changes a share by 10 to 60% of itself, and typically moves a centre by 0.1 eV, or by 0.3 for an early metal's d and 0.7 for a metal's p."}, "notes": ["Our DFT code projects the states on free atoms' orbitals, made orthogonal by Löwdin's method, and our own script averages over energy, so counts and shares are approximate.", "A shell's centre is the mean energy of the middle 80% of its filled states, over all its element's atoms, and its marks are the means around their 10% and 90% points. Its count includes its share of the bonds, so a formally empty shell has one too.", "Energies are from the Fermi level, and states are counted down to −17 eV. A shell may have gaps between its marks, so its centre is a mean and needn't be a level. Weight in a distant band can pull a mark far out, and the centre too.", "Densities of states are of both spins, and are converged to about 5%, except beside narrow peaks and in dips. Those at the Fermi level are averaged over about 0.1 eV, so beside a steep edge they take in its tail.", "The rest of the states lies in shells that aren't named, such as most elements' outer s, or in no orbital, as between the atoms. Most metals' empty p shells aren't projected on, so their neighbours' counts and shares take in part of that weight.", "The empty d shell of Sr is projected on for the shares, and not for the counts.", "The d shells of Sr and Y are wide enough to take in part of the neighbours' states, so their weight in the filled states and at the Fermi level can be too high."], "values": {"filled_shells": {"Y 4d": {"electrons_per_atom": 1.8, "centre_eV": -1.54, "lower_mark_eV": -5.6, "upper_mark_eV": -0.2}, "Ga 4s": {"electrons_per_atom": 1.1, "centre_eV": -6.36, "lower_mark_eV": -8.4, "upper_mark_eV": -3.0}, "Ga 4p": {"electrons_per_atom": 2.6, "centre_eV": -1.95, "lower_mark_eV": -6.2, "upper_mark_eV": -0.3}}, "states_at_the_fermi_level_per_eV_per_atom": 0.52, "mean_states_per_eV_per_atom_in_ranges_from_the_fermi_level": {"−1.5 to 0 eV": 0.7, "−0.3 to 0 eV": 0.68, "0 to 0.3 eV": 0.52, "0 to 1.5 eV": 0.42}, "shares_at_the_fermi_level_percent": {"Ga 4p": 48, "Y 4d": 32, "Sr 4d": 16, "Ga 4s": 1, "the rest": 3}, "states_at_the_fermi_level_per_eV_per_atom_of_its_element": {"Sr 4d": 0.42, "Y 4d": 0.83, "Ga 4s": 0.008, "Ga 4p": 0.42}}, "structure": {"cell": {"a": 4.558, "b": 25.731, "c": 4.219}, "sites": [["Sr", "4c", 0, 0.0741, 0.25], ["Y", "4c", 0, 0.7971, 0.25], ["Ga", "4c", 0, 0.3775, 0.25], ["Ga", "4c", 0, 0.4753, 0.25], ["Ga", "4c", 0, 0.6789, 0.25]], "relaxed_in": "r²SCAN", "starting_structure": "a calculated one from the Alexandria database"}, "ground_state": {"method": "r²SCAN", "program": "our DFT code", "energy_above_hull_meV_per_atom": 44, "magnetic_order": "none"}, "notes_on_the_results": {"notes": ["Within 1.5 eV of the Fermi level the density of states, per eV and atom and averaged over about 0.1 eV, is highest (1.00) at −0.75 eV. It stays above half of that from −1.38 to +0.03 eV. Within 1.5 eV of the Fermi level it is lowest (0.32) at +0.75 eV."]}, "run_times": {"this_property": ["Our DFT code, r²SCAN single point with density of states, 2 runs (10 atoms, 576 k-points, 3,600-point k-mesh for the density of states): 52 to 67 s each on 16 vCPUs (AMD EPYC).", "Of these, the runs added for the analysis of the shells (methods run: r²SCAN) used 14 vCPU-minutes.", "Of these, the runs added for the analysis of the Fermi level (methods run: r²SCAN) used 18 vCPU-minutes.", "A calculation may also rest on runs that weren't added for it."]}}